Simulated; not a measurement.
{"formula": "Pt3Bi2Se2", "space_group": "I2_13", "property": "orbital make-up of the electronic states", "method": {"name": "r²SCAN, with Löwdin's projections of the states", "program": "our DFT code", "known_error": "In our tests on 61 crystals, our DFT code and VASP agreed within 0.05 eV on a centre and 1 point on a share nine times in ten, but another choice of orbitals often changes a share by 10 to 60% of itself, and typically moves a centre by 0.1 eV, or by 0.3 for an early metal's d and 0.7 for a metal's p."}, "notes": ["Our DFT code projects the states on free atoms' orbitals, made orthogonal by Löwdin's method, and our own script averages over energy, so counts and shares are approximate.", "A shell's centre is the mean energy of the middle 80% of its filled states, over all its element's atoms, and its marks are the means around their 10% and 90% points. Its count includes its share of the bonds, so a formally empty shell has one too.", "Energies are from the Fermi level, and states are counted down to −12 eV, or −17 for Bi 6s, Bi 6p and Se 4p. A shell may have gaps between its marks, so its centre is a mean and needn't be a level. Weight in a distant band can pull a mark far out, and the centre too.", "Densities of states are of both spins, and are converged to about 5%, except beside narrow peaks and in dips. Those at the Fermi level are averaged over about 0.1 eV, so beside a steep edge they take in its tail.", "The rest of the states lies in shells that aren't named, such as most elements' outer s, or in no orbital, as between the atoms. Most metals' empty p shells aren't projected on, so their neighbours' counts and shares take in part of that weight.", "These states are calculated without spin–orbit coupling, which would split Bi 6p, Pt 5d and Se 4p."], "structure": {"cell": {"a": 8.608}, "sites": [["Pt", "12b", 0.2969, 0, 0.25], ["Bi", "8a", 0.0173, 0.0173, 0.0173], ["Se", "8a", 0.2821, 0.2821, 0.2821]], "relaxed_in": "r²SCAN", "starting_structure": "a calculated one from the Materials Project"}, "values": {"filled_shells": {"Pt 5d": {"electrons_per_atom": 8.9, "centre_eV": -3.29, "lower_mark_eV": -5.4, "upper_mark_eV": -1.5}, "Bi 6s": {"electrons_per_atom": 1.9, "centre_eV": -11.21, "lower_mark_eV": -12.0, "upper_mark_eV": -4.8}, "Bi 6p": {"electrons_per_atom": 2.8, "centre_eV": -3.72, "lower_mark_eV": -6.1, "upper_mark_eV": -0.7}, "Se 4p": {"electrons_per_atom": 4.4, "centre_eV": -4.03, "lower_mark_eV": -6.4, "upper_mark_eV": -1.2}}, "states_at_the_fermi_level_per_eV_per_atom": 0.22, "mean_states_per_eV_per_atom_in_ranges_from_the_fermi_level": {"−1.5 to 0 eV": 0.53, "−0.3 to 0 eV": 0.26, "0 to 0.3 eV": 0.21, "0 to 1.5 eV": 0.34}, "shares_at_the_fermi_level_percent": {"Bi 6p": 48, "Pt 5d": 27, "Se 4p": 12, "Bi 6s": 3, "the rest": 10}, "states_at_the_fermi_level_per_eV_per_atom_of_its_element": {"Pt 5d": 0.14, "Bi 6s": 0.024, "Bi 6p": 0.37, "Se 4p": 0.094}}, "ground_state": {"method": "r²SCAN", "program": "our DFT code", "energy_above_hull_meV_per_atom": 22, "magnetic_order": "none"}, "notes_on_the_results": {"notes": ["Within 1.5 eV of the Fermi level the density of states, per eV and atom and averaged over about 0.1 eV, is highest (1.00) at −1.35 eV. Within 1.5 eV of the Fermi level it is lowest (0.16) at +0.50 eV."]}, "run_times": {"this_property": ["Our DFT code, r²SCAN single point with density of states (14 atoms, 6×6×6 k-mesh, 11×11×11 k-mesh for the density of states): 43 s on 16 vCPUs (AMD EPYC)."]}}